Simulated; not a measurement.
{"material": "amorphous SiO₂/largely crystalline HfO₂ with an oxide layer of 75% Ga and 25% C", "family": "dipole layers between amorphous silica and largely crystalline hafnia", "design": {"dopant": "C", "codopant": "Ga", "share": 75}, "added_cations_1e14_per_cm2": {"C": 1.81, "Ga": 5.44}, "method": "Learned potentials made this structure. NEP89 quenched the two films, and PET-MAD relaxed them, and then, with every mass set to 25 u, melted the middle of the stack at 5000 K, held it at 3200 K for 4.5 ps, cooled it to 1400 K in 9 ps and then to 100 K, and relaxed it. r²SCAN at 500 eV (PAW, Γ point, dipole correction) then relaxed it for up to 12 steps, towards 0.12 eV/Å. Atoms tagged 0 stayed where the potentials put them, and those tagged 2 moved as one body. The undoped stacks' and crystalline oxides' values were calculated beforehand in the DFT code, with the same PAW files. A threshold shift is the vacuum step of a blank, which is the same stack with a layer of HfO₂, less this stack's. In trials with C alone, no chain of bonds joined the silica to the hafnia in 12 of 16 cells. The shift of such a cell is that of two separate faces with the oxide between them, and not of a bonded gate stack. About half of the carbon was free CO₂.", "check_against_measurements": "This method missed its check: for six elements, differences between mean shifts were 0.32 V off, where 0.25 was allowed and predicting no change gives 0.44. That supports a large change's direction, and not its size. The other quantities are unchecked. No measured shift was compared for C. No measured shift was compared for Ga.", "limits": "There is no silicon channel, gate metal or fixed charge, and the layer was put at the interface by hand. The potentials have no explicit long-range electrostatics. PET-MAD's energies favour large dipoles more than r²SCAN's do, so it probably exaggerates differences between layers. The slab's free faces can set its gap. The melt's height is fixed by an assumed volume for each oxide, which the added thickness mostly repeats.", "note": "This is one small glass. Its step scatters from glass to glass by 0.6 to 1.2 V, depending on the layer, so only the mean of many is a prediction. A state's shares are as the DFT code divides it among the atoms, and another division would give other shares.", "zero_of_the_shifts": "The blank only adds HfO₂ to HfO₂, which should shift nothing, yet its vacuum step lies 0.26 ± 0.05 V from that of the stack with no layer, for an unknown cause. So the zero of these shifts is unsure by about that much, and those from the blank were mostly more negative than the measured ones.", "threshold_shift_of_all_cells_V": {"mean": 0.051, "standard_error": 0.082, "cells": 126, "mean_from_the_stack_with_no_layer": 0.314}, "r2SCAN": {"vacuum_step_hafnia_less_silica_eV": -1.664, "slab_gap_eV": 3.999, "highest_filled_state_shares": {"Si": 0.0, "O": 0.95, "Hf": 0.04, "Ga": 0.01, "C": 0.0}, "lowest_empty_state_shares": {"Si": 0.01, "O": 0.42, "Hf": 0.56, "Ga": 0.01, "C": 0.0}, "threshold_shift_V": -0.119, "largest_force_left_eV_per_angstrom": 0.086, "dopants": {"C": {"effective_coordination_number": 2.93, "oxygen_bond_angstrom": 1.281, "share_of_its_oxygens_on_Si": 0.0, "share_of_its_oxygens_on_Hf": 0.5}, "Ga": {"effective_coordination_number": 4.12, "oxygen_bond_angstrom": 1.871, "share_of_its_oxygens_on_Si": 0.15, "share_of_its_oxygens_on_Hf": 0.7}}, "Si_O_Si_bridges": 44, "oxygens_on_one_Si": 8, "O_O_bonds": 0}, "structure_from_the_learned_potentials": {"cell_angstrom": [10.5, 10.5, 29.0], "elements": "Si Si Si O O Si O Si O O O O O Si O Si O Si O O O Si O O Si O O O O O Si Si Si O Si Si O Si O O O O Si O Si O O O O O Si Si O O O Si Si O O O Si O O Si O O O O O O O O O O Hf O Hf Hf Hf O O Hf O O O O O O Hf Hf O Hf Hf O O Hf Hf O O Hf Hf Hf O O O Hf O Hf O Hf Hf O O O O O Hf O O Hf O O O O O O O O O O Hf O O O O O Hf O O Hf O O O Hf O O Ga O C O Ga O Ga O O O C Ga O O O Ga O O Ga", "tags": "011111111000010101011101111100100011001111100111110000000001000010010111211122221121122112212122121221212111221211121122111121211211222121222221111111111111111111111", "positions_angstrom": [[6.223, 4.49, 6.53], [5.997, 4.152, 9.638], [8.456, 2.62, 10.563], [3.814, 3.711, 12.774], [0.344, 8.853, 14.018], [2.328, 5.994, 9.698], [1.113, 5.138, 8.974], [10.253, 9.668, 12.785], [1.912, 7.382, 10.466], [4.187, 0.811, 5.879], [7.568, 8.087, 5.981], [6.368, 3.982, 8.058], [7.666, 4.291, 5.782], [9.795, 1.886, 20.152], [9.73, 7.758, 7.462], [4.554, 0.203, 12.103], [4.166, 2.169, 8.074], [7.169, 9.826, 12.358], [9.373, 4.705, 7.716], [8.641, 2.005, 12.022], [0.536, 0.681, 12.653], [1.98, 0.993, 11.843], [4.89, 8.663, 6.334], [8.665, 9.972, 12.99], [5.09, 7.878, 12.262], [6.049, 5.729, 9.899], [5.017, 7.923, 10.639], [7.102, 10.004, 10.762], [3.679, 10.112, 8.173], [10.27, 10.38, 7.19], [7.458, 0.08, 9.309], [9.988, 9.17, 8.204], [6.169, 7.696, 6.79], [6.127, 0.39, 8.355], [5.26, 7.015, 9.362], [3.355, 3.602, 11.245], [9.416, 6.224, 5.433], [9.2, 7.764, 5.928], [9.776, 3.469, 10.12], [2.162, 2.432, 11.078], [3.297, 0.979, 12.794], [10.477, 8.902, 11.368], [1.297, 8.863, 10.394], [8.571, 9.499, 8.881], [10.389, 3.931, 8.729], [2.549, 3.822, 18.365], [8.263, 1.479, 9.442], [7.159, 3.549, 10.56], [3.737, 6.442, 8.869], [4.153, 9.18, 12.526], [9.216, 4.729, 6.086], [3.746, 9.859, 6.553], [6.428, 7.874, 8.414], [5.076, 3.48, 5.924], [2.205, 9.547, 6.012], [0.645, 10.102, 5.857], [0.906, 2.618, 6.187], [0.977, 9.071, 8.824], [0.717, 1.18, 5.385], [4.614, 3.496, 10.208], [3.995, 2.358, 6.453], [5.842, 6.102, 6.492], [2.51, 2.918, 6.061], [4.596, 0.791, 8.836], [4.573, 0.679, 10.488], [0.59, 2.769, 7.807], [10.373, 3.712, 5.51], [2.098, 10.204, 10.847], [10.183, 8.895, 5.162], [0.292, 3.969, 16.832], [6.024, 0.437, 12.798], [2.7, 5.04, 10.939], [9.792, 4.873, 22.016], [1.389, 5.045, 13.792], [1.384, 10.347, 18.005], [10.088, 3.189, 19.312], [1.042, 0.738, 22.309], [6.291, 8.646, 23.406], [2.787, 3.4, 23.408], [6.291, 10.12, 22.017], [4.461, 6.138, 20.239], [9.47, 7.602, 19.645], [6.291, 2.148, 21.824], [0.729, 1.14, 16.676], [2.948, 3.63, 15.714], [4.539, 2.103, 23.781], [1.041, 2.108, 23.781], [6.443, 7.52, 18.671], [6.215, 5.496, 19.47], [9.791, 3.402, 23.409], [2.792, 10.123, 22.023], [6.311, 1.874, 19.092], [6.288, 3.399, 23.408], [8.198, 8.89, 20.318], [1.041, 7.356, 23.782], [9.794, 8.651, 23.41], [3.177, 2.365, 19.734], [2.792, 2.15, 21.823], [2.08, 9.066, 16.566], [4.541, 0.736, 22.308], [4.539, 5.985, 22.302], [6.184, 8.911, 20.044], [6.294, 7.397, 21.819], [2.842, 6.69, 17.877], [8.037, 2.104, 23.78], [4.391, 3.794, 17.16], [0.658, 0.959, 20.062], [2.78, 7.554, 19.758], [8.042, 7.353, 23.775], [1.04, 5.99, 22.306], [3.585, 5.188, 14.06], [1.037, 4.55, 23.835], [4.837, 3.486, 19.389], [1.178, 6.066, 20.015], [8.286, 1.274, 20.112], [4.54, 4.544, 23.83], [8.934, 3.818, 17.756], [4.167, 8.888, 19.808], [9.797, 2.152, 21.825], [2.792, 8.649, 23.408], [7.325, 3.727, 19.004], [1.001, 8.647, 19.277], [8.925, 8.278, 17.739], [6.49, 10.28, 18.584], [8.039, 4.546, 23.831], [7.488, 7.319, 15.79], [9.794, 10.123, 22.022], [5.154, 8.551, 16.421], [9.655, 5.779, 18.309], [6.29, 4.87, 22.016], [1.207, 5.402, 18.031], [4.717, 1.098, 20.238], [4.542, 7.351, 23.775], [2.79, 7.4, 21.822], [9.802, 7.402, 21.822], [5.611, 5.378, 17.566], [8.04, 5.985, 22.304], [8.17, 4.94, 16.262], [2.788, 4.872, 22.02], [8.041, 0.735, 22.309], [4.543, 9.793, 23.833], [8.04, 9.795, 23.834], [1.043, 9.798, 23.838], [6.956, 8.911, 17.081], [4.605, 6.527, 12.955], [2.873, 0.952, 18.425], [9.103, 6.709, 16.63], [8.24, 1.851, 17.24], [0.508, 4.176, 13.787], [6.607, 8.337, 12.716], [9.483, 2.351, 13.526], [5.477, 2.204, 17.287], [6.54, 5.747, 15.948], [8.016, 6.121, 20.255], [8.629, 1.926, 15.082], [2.86, 6.976, 15.045], [8.207, 1.243, 16.095], [1.388, 2.71, 16.067], [9.806, 4.293, 13.394], [0.396, 6.667, 16.259], [0.757, 2.887, 14.194], [1.249, 7.915, 15.238], [5.152, 4.804, 15.248], [7.765, 0.067, 15.99], [3.548, 7.857, 16.546]]}, "structure_after_r2SCAN": {"cell_angstrom": [10.5, 10.5, 29.0], "elements": "Si Si Si O O Si O Si O O O O O Si O Si O Si O O O Si O O Si O O O O O Si Si Si O Si Si O Si O O O O Si O Si O O O O O Si Si O O O Si Si O O O Si O O Si O O O O O O O O O O Hf O Hf Hf Hf O O Hf O O O O O O Hf Hf O Hf Hf O O Hf Hf O O Hf Hf Hf O O O Hf O Hf O Hf Hf O O O O O Hf O O Hf O O O O O O O O O O Hf O O O O O Hf O O Hf O O O Hf O O Ga O C O Ga O Ga O O O C Ga O O O Ga O O Ga", "tags": "011111111000010101011101111100100011001111100111110000000001000010010111211122221121122112212122121221212111221211121122111121211211222121222221111111111111111111111", "positions_angstrom": [[6.223, 4.49, 6.53], [6.01, 4.202, 9.63], [8.458, 2.656, 10.549], [3.927, 3.818, 12.757], [0.512, 9.118, 13.982], [2.312, 6.048, 9.698], [1.114, 5.153, 8.984], [10.285, 9.822, 12.761], [1.888, 7.43, 10.493], [4.187, 0.811, 5.879], [7.568, 8.087, 5.981], [6.368, 3.982, 8.058], [7.666, 4.291, 5.782], [10.274, 2.5, 19.976], [9.73, 7.758, 7.462], [4.586, 0.28, 12.106], [4.166, 2.169, 8.074], [7.218, 9.96, 12.357], [9.373, 4.705, 7.716], [8.644, 2.088, 12.026], [0.541, 0.884, 12.587], [2.034, 1.096, 11.797], [4.89, 8.663, 6.334], [8.708, 10.083, 13.009], [5.178, 8.0, 12.157], [6.005, 5.778, 9.902], [5.052, 8.088, 10.546], [7.156, 10.14, 10.77], [3.679, 10.112, 8.173], [10.27, 10.38, 7.19], [7.483, 0.125, 9.282], [9.988, 9.17, 8.204], [6.169, 7.696, 6.79], [6.127, 0.39, 8.355], [5.238, 7.068, 9.346], [3.424, 3.698, 11.244], [9.416, 6.224, 5.433], [9.2, 7.764, 5.928], [9.799, 3.474, 10.121], [2.223, 2.535, 11.07], [3.313, 1.037, 12.79], [10.478, 9.027, 11.363], [1.3, 8.92, 10.398], [8.571, 9.499, 8.881], [10.389, 3.931, 8.729], [2.937, 4.333, 18.253], [8.273, 1.535, 9.396], [7.184, 3.614, 10.541], [3.71, 6.526, 8.864], [4.2, 9.249, 12.512], [9.216, 4.729, 6.086], [3.746, 9.859, 6.553], [6.428, 7.874, 8.414], [5.076, 3.48, 5.924], [2.205, 9.547, 6.012], [0.645, 10.102, 5.857], [0.906, 2.618, 6.187], [0.977, 9.071, 8.824], [0.717, 1.18, 5.385], [4.638, 3.528, 10.178], [3.995, 2.358, 6.453], [5.842, 6.102, 6.492], [2.51, 2.918, 6.061], [4.596, 0.791, 8.836], [4.573, 0.727, 10.489], [0.59, 2.769, 7.807], [10.373, 3.712, 5.51], [2.092, 10.28, 10.839], [10.183, 8.895, 5.162], [0.689, 4.427, 16.656], [6.046, 0.535, 12.807], [2.747, 5.118, 10.933], [10.242, 5.488, 21.838], [1.636, 5.31, 13.697], [1.902, 10.776, 17.756], [10.518, 3.809, 19.13], [1.493, 1.353, 22.131], [6.742, 9.261, 23.228], [3.238, 4.015, 23.23], [6.742, 10.735, 21.839], [4.907, 6.698, 20.057], [9.884, 8.171, 19.45], [6.742, 2.763, 21.646], [1.048, 1.55, 16.562], [3.32, 4.003, 15.631], [4.99, 2.718, 23.603], [1.492, 2.723, 23.603], [6.862, 8.081, 18.52], [6.666, 6.052, 19.289], [10.242, 4.017, 23.231], [3.243, 10.738, 21.845], [6.748, 2.418, 18.871], [6.739, 4.013, 23.23], [8.631, 9.47, 20.122], [1.492, 7.971, 23.604], [10.245, 9.266, 23.232], [3.559, 2.832, 19.54], [3.242, 2.765, 21.645], [2.548, 9.504, 16.307], [4.992, 1.351, 22.13], [4.99, 6.6, 22.124], [6.602, 9.501, 19.87], [6.745, 8.012, 21.641], [3.255, 7.134, 17.7], [8.488, 2.718, 23.602], [4.8, 4.312, 17.038], [1.194, 1.639, 19.93], [3.242, 8.052, 19.562], [8.493, 7.968, 23.597], [1.491, 6.604, 22.128], [3.818, 5.383, 13.977], [1.488, 5.165, 23.657], [5.238, 3.992, 19.179], [1.578, 6.642, 19.858], [8.775, 1.855, 19.927], [4.99, 5.159, 23.652], [9.319, 4.312, 17.532], [4.574, 9.435, 19.574], [10.248, 2.767, 21.647], [3.243, 9.264, 23.23], [7.749, 4.281, 18.825], [1.442, 9.199, 19.071], [9.325, 8.786, 17.538], [6.914, 10.815, 18.39], [8.49, 5.161, 23.653], [7.879, 7.793, 15.624], [10.244, 10.738, 21.844], [5.558, 8.991, 16.227], [10.017, 6.27, 18.133], [6.741, 5.485, 21.838], [1.572, 5.87, 17.899], [5.155, 1.634, 20.055], [4.993, 7.966, 23.597], [3.241, 8.015, 21.644], [10.253, 8.017, 21.644], [6.045, 5.913, 17.396], [8.491, 6.6, 22.126], [8.566, 5.422, 16.047], [3.239, 5.487, 21.842], [8.492, 1.35, 22.13], [4.994, 10.408, 23.655], [8.49, 10.41, 23.656], [1.494, 10.413, 23.66], [7.349, 9.398, 16.897], [4.77, 6.584, 12.722], [3.331, 1.481, 18.153], [9.496, 7.196, 16.458], [8.598, 2.335, 17.11], [0.858, 4.346, 13.571], [6.673, 8.455, 12.663], [9.854, 2.459, 13.286], [5.93, 2.753, 17.083], [6.919, 6.216, 15.739], [8.448, 6.71, 20.083], [9.127, 2.398, 14.991], [3.229, 7.308, 14.866], [8.622, 1.72, 15.962], [1.734, 3.109, 15.94], [10.24, 4.344, 12.961], [0.809, 7.12, 16.172], [1.135, 3.126, 14.082], [1.656, 8.296, 15.085], [5.487, 5.254, 15.122], [8.177, 0.551, 15.828], [3.981, 8.228, 16.318]]}, "run_times": ["melt and quench of 2 cells with the learned potential PET-MAD, 64 runs (165 atoms): 2,053 to 5,381 s each on 4 vCPUs (AMD EPYC, Intel Xeon).", "r²SCAN relaxation, 126 runs (165 atoms): 139 to 1,157 s each on 16 vCPUs (AMD EPYC, Intel Xeon).", "HSE06 single point, 4 runs (165 atoms): 400 to 751 s each on 16 vCPUs (AMD EPYC, Intel Xeon)."]}